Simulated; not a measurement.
{"formula": "Pd17In4Se4", "space_group": "I4/m", "property": "orbital make-up of the electronic states", "method": {"name": "r²SCAN, with Löwdin's projections of the states", "program": "our DFT code", "known_error": "In our tests on 61 crystals, our DFT code and VASP agreed within 0.05 eV on a centre and 1 point on a share nine times in ten, but another choice of orbitals often changes a share by 10 to 60% of itself, and typically moves a centre by 0.1 eV, or by 0.3 for an early metal's d and 0.7 for a metal's p."}, "notes": ["Our DFT code projects the states on free atoms' orbitals, made orthogonal by Löwdin's method, and our own script averages over energy, so counts and shares are approximate.", "A shell's centre is the mean energy of the middle 80% of its filled states, over all its element's atoms, and its marks are the means around their 10% and 90% points. Its count includes its share of the bonds, so a formally empty shell has one too.", "Energies are from the Fermi level, and states are counted down to −12 eV, or −17 for In 5s, In 5p and Se 4p. A shell may have gaps between its marks, so its centre is a mean and needn't be a level. Weight in a distant band can pull a mark far out, and the centre too.", "Densities of states are of both spins, and are converged to about 5%, except beside narrow peaks and in dips. Those at the Fermi level are averaged over about 0.1 eV, so beside a steep edge they take in its tail.", "The rest of the states lies in shells that aren't named, such as most elements' outer s, or in no orbital, as between the atoms. Most metals' empty p shells aren't projected on, so their neighbours' counts and shares take in part of that weight.", "These states are calculated without spin–orbit coupling, which would split In 5p and Se 4p."], "structure": {"cell": {"a": 14.503, "c": 3.989}, "sites": [["Pd", "2a", 0, 0, 0], ["Pd", "8h", 0.047, 0.2695, 0], ["Pd", "8h", 0.1974, 0.4108, 0], ["Pd", "8h", 0.2524, 0.6857, 0], ["Pd", "8h", 0.3644, 0.5212, 0], ["In", "8h", 0.1137, 0.838, 0], ["Se", "8h", 0.1261, 0.5749, 0]], "relaxed_in": "r²SCAN", "starting_structure": "a calculated one from the Materials Project"}, "values": {"filled_shells": {"Pd 4d": {"electrons_per_atom": 9.3, "centre_eV": -2.76, "lower_mark_eV": -4.8, "upper_mark_eV": -1.1}, "In 5s": {"electrons_per_atom": 1.1, "centre_eV": -6.1, "lower_mark_eV": -7.8, "upper_mark_eV": -0.9}, "In 5p": {"electrons_per_atom": 1.9, "centre_eV": -3.72, "lower_mark_eV": -5.9, "upper_mark_eV": -1.3}, "Se 4p": {"electrons_per_atom": 4.3, "centre_eV": -4.35, "lower_mark_eV": -6.2, "upper_mark_eV": -0.7}}, "states_at_the_fermi_level_per_eV_per_atom": 0.48, "mean_states_per_eV_per_atom_in_ranges_from_the_fermi_level": {"−1.5 to 0 eV": 0.92, "−0.3 to 0 eV": 0.42, "0 to 0.3 eV": 0.4, "0 to 1.5 eV": 0.36}, "shares_at_the_fermi_level_percent": {"Pd 4d": 55, "Se 4p": 25, "In 5p": 7, "In 5s": 4, "the rest": 9}, "states_at_the_fermi_level_per_eV_per_atom_of_its_element": {"Pd 4d": 0.39, "In 5s": 0.12, "In 5p": 0.21, "Se 4p": 0.74}}, "ground_state": {"method": "r²SCAN", "program": "our DFT code", "energy_above_hull_meV_per_atom": 21, "magnetic_order": "none"}, "notes_on_the_results": {"notes": ["Within 1.5 eV of the Fermi level the density of states, per eV and atom and averaged over about 0.1 eV, is highest (1.66) at the lower end of that range. Within 1.5 eV of the Fermi level it is lowest (0.29) at +1.10 eV."]}, "run_times": {"this_property": ["Our DFT code, r²SCAN single point with density of states (25 atoms, 9×9×9 k-mesh, 17×17×17 k-mesh for the density of states): 7.2 min on 16 vCPUs (AMD EPYC)."]}}